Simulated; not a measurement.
{"conductor": "TiSi2 (C54)", "space_group": "Fddd", "boundary": "(113) twin boundary", "disorientation_deg": 69, "guest": "W in place of Ti", "series": ["The resistance that guests add to the (113) twin boundary of TiSi2 (C54)", "The resistance that W adds to conductors' grain boundaries"], "method": "Landauer transmission at zero bias between two semi-infinite perfect crystals, from plane-wave PAW DFT in our DFT code, in r²SCAN, PBEsol and LAK (the meta-GGA of Lebeda, Aschebrock and Kümmel), all on one structure. The junction's potential comes from a slab of 128 atoms, with about 15 Å or more of each crystal, k-points that span 38 Å or more, a Gaussian smearing of 0.1 eV and no search for lower electronic states. Each crystal's potential comes from a bulk run of its own. The plane waves fade out smoothly around 360 eV in r²SCAN, 330 eV in PBEsol and 570 eV in LAK. The conductance per area, G, is averaged over the electrons' energies at 300 K, with the atoms at rest, and is summed over 846 inequivalent k-points in r²SCAN, which the program refined. With G₁ and G₂ the perfect crystals' ballistic conductances, the specific resistance is 1/G − (1/G₁ + 1/G₂)/2, a formula that takes the arriving electrons' directions to be randomised. 1 fΩ m² is 10⁻¹⁵ Ω m². Those sizes and methods are of the cell with 2.79 guests per nm². The clean boundary has the same cutoffs, in its own repeat.", "structure_found_by": "The clean boundary is flat, ordered and at 0 K. 7,218 trials on interatomic potentials, ranked by the learned potential PET-MAD, proposed its forms, at the crystal's own composition. r²SCAN relaxed the best in a periodic bicrystal, whose boundaries are about 14 Å apart, and this is the lowest that ended soundly, or the simplest that ties with it. It was then set between two perfect crystals at r²SCAN's lattice, which were held at the offset of that bicrystal's grains, and r²SCAN relaxed the 20 Å between them again, in a slab with about 7 Å or more of each. At 1.4 guests per nm², a learned potential proposed the guest's sites, r²SCAN relaxed 6 of them, and the lowest sound one was taken. Each denser cell starts from that site in a smaller repeat, with no new search, so it needn't be the lowest form at its coverage, and whether it would form wasn't calculated. Every cell was relaxed as a bicrystal with guests at one of its two boundaries, whose grains could part and slide, and then between perfect crystals as the clean one was. The guests are an ordered array, and not a random one. The dilute guest had no moment over 0.1 μB, so no cell has spin.", "tests": "On 15 ordered grain boundaries in 11 conductors, 25 Å of each crystal in the slab changed the resistance by at most 0.5%. Relaxing a region about 10 Å thicker around each of those boundaries changed its resistance by at most 2%. As a second code, SIESTA with TBtrans repeated 200 of our smaller ordered boundaries in PBEsol, on the same structures and by the same formula. Of those, 95 had a guest, and 183 were drawn at random. It gave no result on 2 more. Our DFT code's whole resistance differed from SIESTA's by a median 1.3%, and by at most 20%. In seven null tests, in which the guest was the host's own atom in a shaken supercell, the resistance came within 1.5% of the clean boundary's, and our margin for a real change is twice that. Without the refined run, what the guests add in the main method moved by a median 0.2% of the clean boundary's resistance, and by at most 3%, in 51 cells of 19 cases. A null test at copper's coherent twin was then 3.6% off, so without that run the margin is 7% at a boundary that reflects under a tenth.", "lab_check": "We found no usable measurement of what a known amount of an impurity adds to a boundary's resistance. On elemental metals' clean boundaries this method missed its lab check, as in earlier studies, since real polycrystals resisted up to several times as much.", "the_dilute_site": {"about": "In r²SCAN, PBEsol and RPBE, on r²SCAN's structures, scaled to each method's lattice, at a fixed length and at 0 K. A negative energy favours the boundary over the guest's lowest such site in the bulk. In 20 tests, twice the area moved such an energy by about 0.04 eV on average (3 to 6% of the mean size), and by 0.2 eV at most. The lab check above isn't of these energies.", "sort": "in place of Ti", "distance_from_the_boundary's_plane_A": 1.34, "segregation_energy_eV": {"r²SCAN": 0.02, "PBEsol": 0.06, "RPBE": 0.01}}, "by_coverage": [{"guests_per_nm2": 1.4, "guests'_spacing_along_their_rows_and_between_those_A": [8.3, 8.6], "doubts": ["Some of these results are doubtful; see the notes after them."], "results": {"r²SCAN": {"specific_resistance_fOhm_m2": 1.92, "conductance_per_fOhm_m2": 0.2792, "perfect_crystal's_ballistic_conductance_per_fOhm_m2": 0.601, "percent_of_channels_reflected": 53.5, "program's_estimate_of_the_k_sum's_error_in_the_conductance_percent": 0.7}, "PBEsol": {"specific_resistance_fOhm_m2": 1.92, "conductance_per_fOhm_m2": 0.2791, "perfect_crystal's_ballistic_conductance_per_fOhm_m2": 0.6, "percent_of_channels_reflected": 53.5, "program's_estimate_of_the_k_sum's_error_in_the_conductance_percent": 0.8}, "LAK": {"specific_resistance_fOhm_m2": 1.9, "conductance_per_fOhm_m2": 0.281, "perfect_crystal's_ballistic_conductance_per_fOhm_m2": 0.604, "percent_of_channels_reflected": 53.5, "program's_estimate_of_the_k_sum's_error_in_the_conductance_percent": 0.7}}, "clean_boundary's_specific_resistance_fOhm_m2": {"r²SCAN": 1.67, "PBEsol": 1.66, "LAK": 1.66}, "added_resistance_fOhm_m2": {"r²SCAN": 0.25, "PBEsol": 0.26, "LAK": 0.24}, "added_as_percent_of_the_clean": {"r²SCAN": 15, "PBEsol": 16, "LAK": 15}, "agreement": "All 3 methods with a value have it raise the resistance, by 15% to 16%.", "in_r²SCAN": {"guest's_neighbours_within_1.25_times_its_shortest_bonds_A": {"Si": [2.47, 2.49, 2.5, 2.52, 2.58, 2.6, 2.69, 2.79]}, "widening_over_the_clean_boundary_A": 0.01, "grains'_slide_from_the_start_A": 0.1, "largest_change_in_a_distance_under_3.5_A_from_the_start_A": 0.05, "guest's_Bader_charge_e": -0.02}, "notes_on_the_results": {"doubts": ["In r²SCAN and PBEsol and LAK this cell or the clean one lacks the second, refined self-consistent run, so their difference is less sure."]}}, {"guests_per_nm2": 2.79, "guests'_spacing_along_their_rows_and_between_those_A": [4.8, 7.5], "doubts": ["Some of these results are doubtful; see the notes after them."], "results": {"r²SCAN": {"specific_resistance_fOhm_m2": 2.05, "conductance_per_fOhm_m2": 0.2692, "perfect_crystal's_ballistic_conductance_per_fOhm_m2": 0.6, "percent_of_channels_reflected": 55.1, "program's_estimate_of_the_k_sum's_error_in_the_conductance_percent": 0.7}, "PBEsol": {"specific_resistance_fOhm_m2": 2.06, "conductance_per_fOhm_m2": 0.2683, "perfect_crystal's_ballistic_conductance_per_fOhm_m2": 0.6, "percent_of_channels_reflected": 55.3, "program's_estimate_of_the_k_sum's_error_in_the_conductance_percent": 0.7}, "LAK": {"specific_resistance_fOhm_m2": 2.03, "conductance_per_fOhm_m2": 0.2712, "perfect_crystal's_ballistic_conductance_per_fOhm_m2": 0.604, "percent_of_channels_reflected": 55.1, "program's_estimate_of_the_k_sum's_error_in_the_conductance_percent": 0.7}}, "clean_boundary's_specific_resistance_fOhm_m2": {"r²SCAN": 1.67, "PBEsol": 1.66, "LAK": 1.66}, "added_resistance_fOhm_m2": {"r²SCAN": 0.38, "PBEsol": 0.4, "LAK": 0.37}, "added_as_percent_of_the_clean": {"r²SCAN": 23, "PBEsol": 24, "LAK": 22}, "agreement": "All 3 methods with a value have it raise the resistance, by 22% to 24%.", "in_r²SCAN": {"guest's_neighbours_within_1.25_times_its_shortest_bonds_A": {"Si": [2.47, 2.48, 2.48, 2.55, 2.59, 2.61, 2.82, 2.86], "Ti": [3.08, 3.09]}, "widening_over_the_clean_boundary_A": 0.0, "grains'_slide_from_the_start_A": 0.22, "largest_change_in_a_distance_under_3.5_A_from_the_start_A": 0.15, "guest's_Bader_charge_e": 0.02}, "notes_on_the_results": {"doubts": ["In r²SCAN and PBEsol and LAK this cell or the clean one lacks the second, refined self-consistent run, so their difference is less sure."]}}], "the_boundary": {"about": "In r²SCAN, for the clean boundary in the periodic bicrystal. A bond joins unlike atoms within 3.47 Å. An atom is disturbed if its neighbours lie, as a root mean square, over a tenth of the shortest bond from their places in either grain.", "lattice_constants_A": [4.779, 8.228, 8.521], "energy_J_m2": 1.369, "excess_volume_A3_per_A2": 0.21, "repeat's_area_A2": 35.8, "the_boundary's_plane_is": "no mirror or glide plane", "disturbed_atoms_per_nm2": 33.5, "net_bonds_missing_per_nm2": 5.6, "shortest_distances_A": {"bicrystal": {"Si–Si": 2.27, "Si–Ti": 2.44, "Ti–Ti": 3.12}, "bulk": {"Si–Si": 2.52, "Si–Ti": 2.55, "Ti–Ti": 3.19}}}, "structure_at_2.79_guests_per_nm2": {"guest's_place_among_the_atoms_between_counted_from_0": 23, "repeat_in_the_plane_A": [[4.7576, 0.0, 0.0], [-1.1574, 7.5218, 0.0]], "lower_crystal": {"fills_the_heights_below_A": 4.007, "vectors_A": [[-4.7576, 0.0, 0.0], [1.1574, -7.5218, 0.0], [-2.3574, 3.4055, 2.3408]], "atoms_A": [["Ti", 4.765, 3.453, 8.981], ["Ti", 5.944, 2.957, 6.055], ["Si", 8.278, 1.907, 2.749], ["Si", 5.966, 3.014, 3.509], ["Si", 8.345, 1.807, 5.265], ["Si", 3.542, 4.106, 6.845]]}, "atoms_between_A": [["Ti", 3.565, 4.164, 4.295], ["Si", 1.143, 0.7, 4.501], ["Si", 1.164, 5.312, 5.085], ["Si", 3.585, 1.806, 5.257], ["Si", 3.609, 6.421, 5.846], ["Ti", 1.189, 2.958, 6.051], ["Ti", 2.368, 0.043, 6.639], ["Si", 3.549, 4.107, 6.846], ["Si", -0.036, 1.197, 7.422], ["Si", 1.241, 5.203, 7.605], ["Si", 2.412, 2.312, 8.18], ["Ti", 3.588, 6.37, 8.38], ["Ti", 0.014, 3.445, 8.992], ["Si", 2.346, 0.014, 9.182], ["Si", 2.37, 4.615, 9.788], ["Si", 0.042, 1.069, 9.944], ["Si", 0.094, 5.692, 10.456], ["Ti", 2.351, 2.268, 10.719], ["Ti", 2.404, 6.817, 11.344], ["Si", -0.023, 3.452, 11.549], ["Si", 1.19, 0.499, 12.19], ["Si", 2.528, 4.408, 12.496], ["Si", 3.708, 1.529, 12.635], ["W", 0.029, 5.65, 12.926], ["Ti", 1.14, 2.672, 13.748], ["Si", 2.586, 6.556, 13.841], ["Si", 3.352, 1.519, 14.891], ["Si", 1.088, 4.935, 15.052], ["Si", 1.09, 0.375, 15.156], ["Ti", 3.451, 4.014, 15.493], ["Ti", 2.293, 6.859, 16.29], ["Si", 1.057, 2.729, 16.358], ["Si", -0.123, 5.681, 17.022], ["Si", 3.382, 1.68, 17.27], ["Si", 2.241, 4.51, 17.744], ["Ti", 1.021, 0.531, 17.912], ["Ti", -0.11, 3.423, 18.558], ["Si", 2.274, 6.868, 18.778], ["Si", 2.236, 2.267, 19.374], ["Si", -0.167, 5.768, 19.531], ["Si", 4.569, 1.158, 20.099], ["Ti", 2.231, 4.626, 20.308], ["Ti", 2.214, 0.008, 20.898], ["Si", -0.123, 3.467, 21.1], ["Si", 3.456, 6.38, 21.69], ["Si", 2.19, 2.364, 21.873], ["Si", 1.009, 5.269, 22.445], ["Ti", -0.169, 1.216, 22.645], ["Ti", 3.412, 4.125, 23.236], ["Si", 2.233, 0.066, 23.443], ["Si", 1.052, 2.972, 24.033], ["Si", 3.388, 6.483, 24.201]], "upper_crystal": {"fills_the_heights_above_A": 24.495, "vectors_A": [[4.7576, 0.0, 0.0], [-1.1574, 7.5218, 0.0], [2.3574, -3.4055, 2.3408]], "atoms_A": [["Ti", -1.348, 4.122, 23.236], ["Ti", -2.526, 4.618, 20.31], ["Si", -4.861, 5.668, 17.004], ["Si", -2.549, 4.561, 17.765], ["Si", -4.927, 5.768, 19.52], ["Si", -0.125, 3.469, 21.1]]}}, "notes_on_the_results": {"doubts": ["In r²SCAN the guest hardly binds to this boundary, if at all, so it wouldn't gather there. Its site lies 1.3 Å from the plane."]}, "run_times": ["r²SCAN relaxation between two leads, in our DFT code (88 atoms): 13 s on one H200.", "r²SCAN relaxation of a bicrystal and its third vector, in our DFT code, 2 runs (144 atoms): 156 to 223 s each on 32 vCPUs (AMD EPYC 9755).", "r²SCAN relaxation between two leads, in our DFT code, 2 runs (88 to 176 atoms): 99 to 190 s each on 32 vCPUs (AMD EPYC 9755).", "r²SCAN transmission in our DFT code, 2 runs (128 to 256 atoms): 103 to 189 s each on one H100.", "PBEsol transmission in our DFT code, 2 runs (128 to 256 atoms): 99 to 178 s each on one H100.", "LAK transmission in our DFT code, 2 runs (128 to 256 atoms): 126 to 271 s each on one H100.", "r²SCAN transmission in our DFT code (128 atoms): 2,066 s on 32 vCPUs (AMD EPYC 9755).", "PBEsol transmission in our DFT code (128 atoms): 1,454 s on 32 vCPUs (AMD EPYC 9755).", "LAK transmission in our DFT code (128 atoms): 3,132 s on 32 vCPUs (Intel Xeon).", "r²SCAN relaxation of a bicrystal and its third vector, in our DFT code, 2 runs (72 atoms): 75 to 152 s each on 16 vCPUs (Intel Xeon 6975P-C)."]}